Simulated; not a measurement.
{"formula": "Ra3MnSn2O9", "space_group": "P-3m1", "property": "refractive index and optical absorption", "method": {"name": "r²SCAN+U by independent particles, moved to HSE06's gap, without excitons, local fields, phonons or spin–orbit coupling", "program": "dft", "known_error": "We have no test on magnets, and in our tests on 54 other crystals with direct gaps over 1.2 eV, it missed the refractive index measured below the gap by 3% on average."}, "notes": ["In a magnet one shift for all transitions is crude, and those within an ion's own shell, which colour many such crystals, are missing.", "Spin–orbit coupling, which is left out, narrows the band gap by an estimated 0.09 eV, and may move the onsets by as much.", "The onsets share the error of HSE06's gap. In our tests on 44 magnetic insulators of 3d metals, HSE06 missed the measured gap, mostly an edge of absorption, by 0.7 eV on average, and was usually too wide.", "The remaining notes are on the crystal's structure and ground state.", "Nearly all the compounds of Ra from which the hull is built are copies of like elements' compounds, so a missing competing phase is likelier than usual.", "In our tests on oxides, the gap in r²SCAN with a U missed measured ones by 0.5 eV on average, and was about as often too wide as too narrow.", "r²SCAN+U can choose the wrong magnetic order, or give one to a crystal that really has none."], "caution": "Some of these results are doubtful; see the notes after them.", "structure": {"cell": {"a": 5.817, "c": 7.121}, "sites": [["Ra", "1a", 0, 0, 0], ["Ra", "2d", "1/3", "2/3", 0.3369], ["Mn", "1b", 0, 0, 0.5], ["Sn", "2d", "1/3", "2/3", 0.8279], ["O", "3e", 0.5, 0, 0], ["O", "6i", 0.1608, 0.8392, 0.6603]], "relaxed_in": "r²SCAN+U (U = 1.7 eV on Mn)", "starting_structure": "a guess, made by putting other elements into a structure that a learned potential had relaxed, and scaling its cell"}, "values": {"refractive_index_at_long_wavelengths": 2.32, "electronic_permittivity": 5.4, "refractive_index_at_589_nm": 2.64, "refractive_index_at_589_nm_by_polarisation": {"across c": 2.66, "along c": 2.61}, "birefringence_at_long_wavelengths": 0.009, "birefringence_at_589_nm": 0.057, "abbe_number": null, "onset_of_direct_absorption_at_1_per_μm_eV": 2.2, "onset_above_band_gap_eV": 0.4, "onset_of_direct_absorption_at_10_per_μm_eV": 2.5, "direct_absorption_at_589_nm_per_μm": 0.42, "efficiency_of_an_ideal_solar_cell_0.5_μm_thick_by_direct_absorption_percent": 16.0}, "ground_state": {"method": "r²SCAN+U", "program": "dft", "energy_above_hull_meV_per_atom": 86, "magnetic_order": "antiferromagnetic", "kind_of_order_is_decided_in_this_method": false}, "notes_on_the_results": {"notes": ["Every transition is moved up by 0.89 eV, which makes the least direct gap 1.90 eV, as in HSE06. The band gap in HSE06 is 1.80 eV, and without phonons nothing is absorbed between the two.", "The transition across r²SCAN+U's least direct gap is weak: its Kane energy 2|p|²/m is 0.02 eV, as a mean over polarisations (0.02 across c and 0.01 along c). That is summed over the 2 transitions within about 0.03 eV of the lowest. The first transition at that point whose mean Kane energy is 1 eV or more lies 2.58 eV higher.", "Direct absorption that is under 1 per μm, but can still matter in a thick piece, begins at the least direct gap of 1.90 eV.", "Some polarisation reaches 1 per μm at 2.17 eV, and at 2.26 eV all of them do, a spread of 0.09 eV. By axis, it is first reached at 2.19 eV across c and 2.26 eV along c.", "Up to 9 eV, the mean ε₂, smoothed by 0.1 eV, has peaks of 4.2 at 2.8 eV and 5.1 at 4.6 eV.", "Light of 589 nm lies above the direct gap, so the index there is the real part of a complex one, which we haven't tested and which can change fast with the wavelength. The mean index rises by 0.4595 from 656 to 486 nm, for an Abbe number of 3.6, which doesn't count, since the crystal absorbs at or near those wavelengths.", "Sunlight (AM1.5G) offers 19.6 mA/cm² above the band gap of 1.80 eV, of which a film 500 nm thick on a mirror, with no reflection at its front, absorbs 11.6 by direct transitions. With only the radiative loss of a perfect absorber with that gap, a film's efficiency would be 16.0%.", "The order of its spins splits polarisations that the given structure makes alike, so the spread of the onsets is unsure, and the birefringence may owe something to that order.", "The remaining notes are on the crystal's structure and ground state.", "The magnetic order is undecided, since the lowest states are too close to rank with confidence.", "The gap depends on the order: in r²SCAN+U and on the same k-points, another state, with a net moment of 3.0 μB per formula unit, has a gap that is 0.25 eV narrower."]}, "run_times": {"this_property": ["HSE06 single point with band energies, 2 runs (30 atoms, 12 k-points, spin-polarised): 51 s (bands at 1 k-point) and 79 s (bands at 3 k-points) on 32 vCPUs (Intel Xeon).", "r²SCAN+U single point with independent-particle optics, 2 runs (30 atoms, 144 k-points, spin-polarised): 82 s (1 k-point for the optics, 79 empty bands) and 3.8 h (130 empty bands, k·p interpolation between the k-points) on 16 vCPUs (Intel Xeon).", "Together these used 62 vCPU-hours."]}}